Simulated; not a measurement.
{"material": "amorphous SiO₂/largely crystalline HfO₂ with an oxide layer of 75% Sc and 25% Sm", "family": "dipole layers between amorphous silica and largely crystalline hafnia", "design": {"dopant": "Sm", "codopant": "Sc", "share": 75}, "added_cations_1e14_per_cm2": {"Sc": 5.44, "Sm": 1.81}, "method": "Learned potentials made this structure. NEP89 quenched the two films, and PET-MAD relaxed them, and then, with every mass set to 25 u, melted the middle of the stack at 5000 K, held it at 3200 K for 4.5 ps, cooled it to 1400 K in 9 ps and then to 100 K, and relaxed it. r²SCAN in our DFT code at 500 eV (PAW, Γ point, dipole correction) then relaxed it for up to 12 steps, towards 0.12 eV/Å. Atoms tagged 0 stayed where the potentials put them, and those tagged 2 moved as one body. The undoped stacks' and crystalline oxides' values were calculated beforehand in our DFT code, with the same PAW files. A threshold shift is the vacuum step of a blank, which is the same stack with a layer of HfO₂, less this stack's. The learned potential is poor for open 4f shells, so it melted Y in place of Sm, and only the DFT relaxation tells the two apart. There Sm is trivalent, with its 4f electrons held in the core, so their levels are left out of the gap.", "check_against_measurements": "This method missed its check: for six elements, differences between mean shifts were 0.32 V off, where 0.25 was allowed and predicting no change gives 0.44. That supports a large change's direction, and not its size. The other quantities are unchecked. Measured with Sc alone, in other stacks: −0.05 V for a whole film of its oxide, with fixed charge taken out (Adachi et al., ECS Transactions 11(4), 157, 2007). No measured shift was compared for Sm.", "limits": "There is no silicon channel, gate metal or fixed charge, and the layer was put at the interface by hand. The potentials have no explicit long-range electrostatics. PET-MAD's energies favour large dipoles more than r²SCAN's do, so it probably exaggerates differences between layers. The slab's free faces can set its gap. The melt's height is fixed by an assumed volume for each oxide, which the added thickness mostly repeats.", "note": "This is one small glass. Its step scatters from glass to glass by 0.6 to 1.2 V, depending on the layer, so only the mean of many is a prediction. A state's shares are as our DFT code divides it among the atoms, and another division would give other shares.", "caution": "Some of these results are doubtful; see the notes after them.", "zero_of_the_shifts": "The blank only adds HfO₂ to HfO₂, which should shift nothing, yet its vacuum step lies 0.26 ± 0.05 V from that of the stack with no layer, for an unknown cause. So the zero of these shifts is unsure by about that much, and those from the blank were mostly more negative than the measured ones. This layer's mean shift is negative from the blank and positive from the stack with no layer, so the calculation doesn't show which way it moves a threshold.", "threshold_shift_of_all_cells_V": {"mean": -0.193, "standard_error": 0.064, "cells": 128, "mean_from_the_stack_with_no_layer": 0.072}, "r2SCAN": {"vacuum_step_hafnia_less_silica_eV": -1.48, "slab_gap_eV": 3.777, "highest_filled_state_shares": {"Si": 0.0, "O": 0.95, "Hf": 0.05, "Sc": 0.0, "Sm": 0.0}, "lowest_empty_state_shares": {"Si": 0.0, "O": 0.4, "Hf": 0.57, "Sc": 0.02, "Sm": 0.01}, "threshold_shift_V": -0.922, "largest_force_left_eV_per_angstrom": 0.06, "dopants": {"Sc": {"effective_coordination_number": 5.44, "oxygen_bond_angstrom": 2.102, "share_of_its_oxygens_on_Si": 0.52, "share_of_its_oxygens_on_Hf": 0.7}, "Sm": {"effective_coordination_number": 4.5, "oxygen_bond_angstrom": 2.295, "share_of_its_oxygens_on_Si": 0.4, "share_of_its_oxygens_on_Hf": 0.6}}, "Si_O_Si_bridges": 39, "oxygens_on_one_Si": 19, "O_O_bonds": 0}, "structure_from_the_learned_potentials": {"cell_angstrom": [10.5, 10.5, 29.0], "elements": "Si O O O O O Si Si Si O O Si O O O O Si O Si O O Si Si O O O Si O O Si O O Si Si O Si O Si O O Si Si Si O O O O O Si O O O O O O O O O Si O O O Si O Si O Si O O O Si O Hf Hf Hf O O O O O O O O O O O O Hf Hf Hf O O Hf Hf Hf O Hf Hf O Hf Hf O O O O O Hf O O O Hf Hf O Hf O O O Hf O Hf O O O O O O O O Hf O O O O O O Hf Hf Hf O Hf O O O O Sc O O Sm Sm Sc Sc Sc O O O O O O O O Sc Sc O O", "tags": "11100010111010010101100000010100011110001100100101010010101101101001010122221122211221111112112221212121112211112111221221111222221221212221112211111111111111111111", "positions_angstrom": [[9.534, 5.797, 11.382], [8.834, 5.48, 9.978], [4.313, 2.286, 12.601], [1.648, 9.165, 5.703], [3.771, 7.743, 5.325], [7.476, 1.032, 5.966], [4.025, 4.425, 14.972], [8.667, 5.42, 8.38], [4.222, 9.125, 13.748], [8.998, 2.798, 11.461], [2.437, 4.578, 15.131], [5.131, 8.196, 6.112], [6.389, 3.626, 11.863], [7.151, 5.95, 8.26], [3.136, 3.356, 7.269], [2.361, 1.686, 17.77], [9.757, 3.975, 6.357], [0.16, 4.617, 11.454], [4.71, 3.02, 7.241], [3.872, 4.402, 10.999], [1.858, 4.335, 9.462], [0.182, 9.459, 6.319], [2.316, 7.725, 6.022], [6.136, 0.165, 7.989], [9.752, 8.157, 5.982], [8.655, 4.036, 7.546], [6.038, 0.501, 6.429], [2.484, 9.729, 11.617], [9.465, 2.635, 5.552], [2.198, 4.621, 11.055], [4.958, 1.707, 6.303], [1.26, 6.576, 5.602], [10.224, 6.617, 6.167], [3.912, 9.399, 10.853], [2.157, 6.145, 11.649], [4.762, 3.794, 12.156], [5.465, 8.577, 14.674], [5.891, 5.716, 7.271], [1.317, 1.88, 8.57], [0.708, 3.971, 7.074], [5.646, 1.177, 9.23], [6.865, 9.438, 14.806], [0.189, 0.71, 8.729], [9.818, 6.382, 7.738], [6.945, 1.608, 10.118], [0.458, 9.828, 7.895], [9.933, 0.17, 5.604], [7.342, 1.298, 12.637], [9.016, 1.282, 6.32], [0.368, 1.493, 12.568], [6.062, 6.858, 6.097], [10.26, 0.296, 10.197], [9.345, 1.273, 7.94], [4.539, 5.926, 8.162], [3.723, 8.043, 9.932], [2.402, 7.455, 7.632], [6.949, 3.308, 15.038], [9.585, 5.311, 5.429], [0.042, 3.098, 12.227], [4.828, 5.284, 16.155], [4.741, 8.423, 7.683], [7.938, 9.14, 13.649], [8.802, 8.686, 17.051], [5.104, 2.772, 8.785], [7.425, 2.404, 11.448], [5.697, 9.625, 5.606], [1.774, 3.389, 8.139], [1.822, 3.238, 12.011], [5.662, 4.224, 6.671], [9.612, 4.724, 15.972], [3.788, 7.325, 8.439], [4.585, 0.22, 10.095], [4.501, 4.472, 23.235], [8.001, 9.725, 23.253], [6.25, 1.808, 22.138], [8.001, 0.693, 21.86], [0.799, 8.182, 18.083], [9.903, 8.5, 15.895], [6.252, 8.43, 23.622], [4.502, 3.219, 21.65], [8.004, 8.474, 21.668], [9.789, 7.224, 20.086], [4.424, 2.866, 15.389], [6.248, 5.619, 23.667], [6.247, 0.374, 23.674], [1.829, 1.853, 14.833], [5.063, 1.39, 17.35], [0.83, 3.482, 15.44], [4.894, 8.55, 19.549], [1.505, 7.839, 12.531], [6.291, 7.139, 20.073], [4.501, 0.692, 21.853], [5.951, 3.177, 16.874], [1.033, 3.034, 19.291], [4.5, 9.726, 23.25], [1.0, 0.693, 21.854], [1.0, 4.474, 23.24], [7.912, 0.929, 19.244], [4.503, 8.472, 21.666], [4.307, 1.769, 19.163], [7.999, 4.472, 23.238], [7.753, 2.365, 17.805], [2.75, 0.376, 23.671], [4.96, 7.329, 17.846], [7.33, 8.838, 16.28], [10.164, 4.776, 19.119], [2.752, 7.062, 22.147], [9.747, 3.18, 23.613], [9.764, 1.731, 19.824], [0.725, 6.976, 14.285], [3.708, 5.667, 18.186], [0.947, 6.536, 19.24], [9.754, 8.432, 23.623], [8.988, 4.067, 17.72], [2.169, 6.358, 17.13], [2.303, 9.703, 16.521], [8.001, 5.948, 21.855], [9.75, 1.811, 22.142], [7.666, 6.466, 15.002], [9.752, 7.063, 22.148], [2.752, 5.621, 23.668], [3.754, 10.17, 19.172], [6.636, 9.655, 19.381], [8.291, 7.278, 17.767], [2.498, 1.864, 20.101], [2.752, 3.18, 23.606], [0.996, 3.22, 21.656], [9.752, 0.375, 23.675], [2.751, 1.809, 22.136], [8.0, 3.22, 21.653], [10.159, 7.273, 11.623], [9.75, 5.62, 23.668], [1.002, 5.945, 21.854], [6.542, 0.457, 15.108], [1.001, 8.471, 21.666], [1.443, 7.935, 16.008], [1.001, 9.727, 23.249], [6.251, 7.063, 22.146], [6.249, 3.178, 23.607], [6.598, 6.677, 16.612], [4.65, 4.739, 13.515], [0.101, 9.187, 13.135], [4.502, 5.945, 21.849], [2.751, 8.433, 23.62], [7.99, 8.073, 19.691], [3.891, 0.194, 14.123], [4.797, 9.013, 12.203], [9.355, 0.05, 12.08], [1.667, 10.179, 18.61], [8.319, 4.64, 14.372], [2.397, 1.304, 12.867], [5.905, 1.836, 13.959], [2.167, 4.689, 19.155], [10.137, 3.58, 13.79], [0.186, 2.911, 17.349], [4.604, 3.776, 18.371], [2.976, 7.093, 19.749], [8.959, 9.826, 18.214], [2.913, 8.219, 14.1], [6.198, 1.714, 19.967], [9.312, 7.619, 13.793], [3.252, 1.015, 16.079], [7.104, 4.908, 17.442], [8.592, 5.737, 12.709]]}, "structure_after_r2SCAN": {"cell_angstrom": [10.5, 10.5, 29.0], "elements": "Si O O O O O Si Si Si O O Si O O O O Si O Si O O Si Si O O O Si O O Si O O Si Si O Si O Si O O Si Si Si O O O O O Si O O O O O O O O O Si O O O Si O Si O Si O O O Si O Hf Hf Hf O O O O O O O O O O O O Hf Hf Hf O O Hf Hf Hf O Hf Hf O Hf Hf O O O O O Hf O O O Hf Hf O Hf O O O Hf O Hf O O O O O O O O Hf O O O O O O Hf Hf Hf O Hf O O O O Sc O O Sm Sm Sc Sc Sc O O O O O O O O Sc Sc O O", "tags": "11100010111010010101100000010100011110001100100101010010101101101001010122221122211221111112112221212121112211112111221221111222221221212221112211111111111111111111", "positions_angstrom": [[9.734, 5.63, 11.322], [8.91, 5.404, 9.966], [4.507, 2.106, 12.518], [1.648, 9.165, 5.703], [3.771, 7.743, 5.325], [7.476, 1.032, 5.966], [4.312, 4.13, 14.937], [8.667, 5.42, 8.38], [4.513, 8.929, 13.684], [9.159, 2.616, 11.452], [2.727, 4.276, 15.118], [5.131, 8.196, 6.112], [6.587, 3.49, 11.806], [7.151, 5.95, 8.26], [3.136, 3.356, 7.269], [2.67, 1.45, 17.685], [9.757, 3.975, 6.357], [0.322, 4.419, 11.352], [4.71, 3.02, 7.241], [4.061, 4.229, 10.953], [1.989, 4.324, 9.431], [0.182, 9.459, 6.319], [2.316, 7.725, 6.022], [6.136, 0.165, 7.989], [9.752, 8.157, 5.982], [8.655, 4.036, 7.546], [6.038, 0.501, 6.429], [2.682, 9.699, 11.67], [9.465, 2.635, 5.552], [2.399, 4.463, 11.014], [4.958, 1.707, 6.303], [1.26, 6.576, 5.602], [10.224, 6.617, 6.167], [4.06, 9.357, 10.844], [2.371, 5.958, 11.636], [4.965, 3.618, 12.099], [5.742, 8.348, 14.592], [5.891, 5.716, 7.271], [1.317, 1.88, 8.57], [0.708, 3.971, 7.074], [5.691, 1.188, 9.213], [7.152, 9.171, 14.769], [0.189, 0.71, 8.729], [9.818, 6.382, 7.738], [7.049, 1.589, 10.003], [0.458, 9.828, 7.895], [9.933, 0.17, 5.604], [7.432, 1.072, 12.482], [9.016, 1.282, 6.32], [0.59, 1.302, 12.496], [6.062, 6.858, 6.097], [10.319, 0.237, 10.175], [9.345, 1.273, 7.94], [4.539, 5.926, 8.162], [3.738, 8.022, 9.933], [2.402, 7.455, 7.632], [7.218, 3.004, 14.899], [9.585, 5.311, 5.429], [0.246, 2.898, 12.132], [5.152, 4.981, 16.088], [4.741, 8.423, 7.683], [8.195, 8.832, 13.601], [9.148, 8.361, 16.926], [5.104, 2.772, 8.785], [7.585, 2.253, 11.374], [5.697, 9.625, 5.606], [1.774, 3.389, 8.139], [2.009, 3.059, 11.91], [5.662, 4.224, 6.671], [9.891, 4.429, 15.894], [3.788, 7.325, 8.439], [4.682, 0.202, 10.108], [4.96, 4.065, 23.074], [8.461, 9.318, 23.092], [6.71, 1.401, 21.977], [8.46, 0.286, 21.7], [1.144, 7.829, 17.965], [10.241, 8.204, 15.777], [6.712, 8.023, 23.461], [4.962, 2.812, 21.489], [8.464, 8.067, 21.507], [10.221, 6.842, 19.939], [4.714, 2.573, 15.324], [6.708, 5.212, 23.506], [6.707, -0.034, 23.513], [2.1, 1.572, 14.747], [5.407, 1.037, 17.227], [1.1, 3.198, 15.331], [5.325, 8.226, 19.411], [1.756, 7.648, 12.51], [6.727, 6.762, 19.908], [4.96, 0.285, 21.692], [6.344, 2.805, 16.759], [1.482, 2.664, 19.096], [4.96, 9.319, 23.089], [1.46, 0.286, 21.693], [1.46, 4.066, 23.079], [8.355, 0.565, 19.111], [4.963, 8.065, 21.505], [4.748, 1.429, 19.06], [8.459, 4.065, 23.077], [8.153, 2.009, 17.688], [3.21, -0.031, 23.51], [5.33, 7.023, 17.726], [7.653, 8.543, 16.215], [10.597, 4.411, 18.995], [3.212, 6.655, 21.986], [10.207, 2.773, 23.452], [10.256, 1.283, 19.664], [1.049, 6.7, 14.206], [4.119, 5.321, 18.074], [1.382, 6.153, 19.094], [10.213, 8.025, 23.462], [9.35, 3.74, 17.641], [2.556, 6.06, 17.06], [2.583, 9.441, 16.45], [8.461, 5.54, 21.694], [10.21, 1.404, 21.981], [7.968, 6.176, 14.93], [10.212, 6.656, 21.987], [3.212, 5.214, 23.507], [4.161, 9.818, 19.032], [7.069, 9.29, 19.267], [8.688, 6.933, 17.624], [2.934, 1.48, 19.968], [3.212, 2.773, 23.445], [1.456, 2.813, 21.495], [10.212, -0.032, 23.514], [3.21, 1.402, 21.975], [8.46, 2.813, 21.492], [10.398, 7.088, 11.576], [10.21, 5.213, 23.507], [1.462, 5.538, 21.693], [6.909, 0.212, 15.019], [1.461, 8.064, 21.505], [1.792, 7.655, 15.938], [1.46, 9.32, 23.088], [6.711, 6.656, 21.985], [6.709, 2.771, 23.446], [6.953, 6.334, 16.554], [4.864, 4.521, 13.475], [0.358, 8.943, 13.151], [4.962, 5.538, 21.688], [3.21, 8.026, 23.459], [8.424, 7.694, 19.547], [4.248, 0.004, 14.071], [5.008, 8.866, 12.11], [9.491, -0.192, 12.098], [1.943, 9.859, 18.66], [8.581, 4.347, 14.278], [2.61, 1.116, 12.778], [6.051, 1.508, 13.874], [2.599, 4.318, 19.003], [10.396, 3.366, 13.703], [0.504, 2.576, 17.195], [5.028, 3.415, 18.269], [3.394, 6.722, 19.648], [9.369, 9.484, 18.087], [3.201, 8.036, 14.036], [6.639, 1.335, 19.828], [9.595, 7.337, 13.763], [3.517, 0.732, 16.018], [7.457, 4.556, 17.35], [8.847, 5.534, 12.672]]}, "notes_on_the_results": {"known_limit": "Where our DFT code holds a lanthanide's 4f shell in the core, it uses pslibrary's PAW files with an added f projector. That projector was set by agreement with VASP, so a repeat in VASP isn't wholly independent. "}, "run_times": ["melt and quench of 2 cells with the learned potential PET-MAD, 64 runs (164 atoms): 2,531 to 5,647 s each on 4 vCPUs (AMD EPYC, Intel Xeon).", "r²SCAN relaxation in our DFT code, 128 runs (164 atoms): 131 to 772 s each on 16 vCPUs (AMD EPYC, Intel Xeon).", "HSE06 single point in our DFT code, 4 runs (164 atoms): 539 to 1,003 s each on 16 vCPUs (AMD EPYC, Intel Xeon)."]}